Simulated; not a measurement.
{"formula": "SrTiO3", "space_group": "Pm-3m", "property": "a dopant's or impurity's charge states, levels and formation energy", "of": {"defect": "Sb on Ti's site"}, "series": ["Guests on Ti's site in SrTiO3 (Pm-3m)", "Sb on Ti's site in different crystals"], "results": {"r²SCAN": {"method": {"name": "r²SCAN supercell at one k-point, searched from several starting structures in PBEsol, corrected for its size, and set against HSE06's band edges, with the energies of the states that are stable or nearly so from a larger supercell of 130 atoms", "program": "VASP 6.6.1 for the supercells and the alignment of the band edges, and our DFT code for the host's permittivities, gap in HSE06 and competing phases, with our own scripts for the search, the relaxations and the size correction", "known_error": "As it's run here, 16 levels of single donors were 0.12 eV from measured ones on average, or 39% of their mean depth. It gave no value for 4 more, which may be the harder ones. The tests of the method as it's run here weren't blind: the calculation, and our rules for which values count, were refined after results on those cases had been seen, though nothing was fitted to them. With earlier builds and no larger supercell, a blind test missed our pass mark on 20 donors, whose depths were 0.15 eV from measured ones on average (75% of the mean depth). Formation energies were checked only for 8 interstitial 3d metals in Si, and were 0.43 eV (16%) from measured ones on average, and mostly too low.", "formation_energies": "They are VASP's, all raised by 0.17 eV, which is our DFT code's difference from it on single points at a charge of +1, each with its own elements. That is because VASP's PAW files here are lighter."}, "values": {"host_band_gap_in_HSE06_eV": 3.33, "stable_charges": [1, 0], "transition_levels": [{"charges": "+1/0", "rests_on": "a hydrogen-like model with r²SCAN's band mass", "above_valence_band_eV": 3.33, "below_conduction_band_eV": 0.0, "kind": "shallow donor"}], "formation_energy_with_fermi_level_at_valence_band_top_eV": {"+1": -2.48, "0": 0.85}, "formation_energy_with_fermi_level_in_mid_gap_eV": -0.82, "growth_for_these_energies": {"favours_the_defect": "most", "chemical_potentials_from_elements_at_0_K_eV": {"Sb": -0.52, "Ti": -6.19}, "in_equilibrium_with": ["solid Sr₂Sb₂O₅ (structure by analogy)", "solid Sr₂Sb₂O₇ from the Materials Project"]}}, "bader_charges": {"method": "Bader's partition of r²SCAN's density in our DFT code, on VASP's structures and spins, in units of e. They are usually much smaller than formal charges.", "by_the_cell's_charge": {"+1": {"guest": 3.14, "atom_that_it_replaces": 2.34, "nearest_neighbours": [{"element": "O", "count": 6, "mean_charge": -1.37, "in_the_perfect_crystal": -1.32}]}}}, "second_code": {"method": "Our DFT code repeated the stable states in r²SCAN as single points on VASP's structures and spins, with its own PAW files and its own energies of the elements. It then searched each for a lower electronic state, with the spin free and the atoms held. The structures, the band edges, any change in a larger supercell and any hydrogen-like estimate are taken from the first calculation, so those aren't checked.", "formation_energy_from_the_elements_in_mid_gap": {"VASP_eV": 4.69, "dft_eV": 4.86, "difference_as_percent": 3.6}, "search_by_charge": {"+1": "It found no state more than 0.05 eV lower."}}}, "HSE06": {"method": {"name": "HSE06 supercell at one k-point, with the atoms relaxed from where r²SCAN left them after a search in PBEsol, and also from where the other hybrid did, and corrected for its size, with r²SCAN's changes of energy in a larger supercell of 130 atoms", "program": "Our DFT code, after the semilocal runs in VASP 6.6.1, with our own scripts for the search, the relaxations and the size correction", "known_error": "As it's run here, 19 levels of single donors were 0.10 eV from measured ones on average, or 32% of their mean depth. It gave no value for 1 more, which may be the harder ones. The tests of the method as it's run here weren't blind: the calculation, and our rules for which values count, were refined after results on those cases had been seen, though nothing was fitted to them. With an earlier build of VASP, no larger supercell and the atoms held, a blind test missed our pass mark on 20 donors, whose depths were 0.13 eV from measured ones on average (59% of the mean depth)."}, "values": {"host_band_gap_eV": 3.33, "stable_charges": [1, 0], "transition_levels": [{"charges": "+1/0", "rests_on": "a hydrogen-like model with r²SCAN's band mass", "above_valence_band_eV": 3.33, "below_conduction_band_eV": 0.0, "kind": "shallow donor"}]}}, "DD-RSH-CAM": {"method": {"name": "DD-RSH-CAM supercell at one k-point, with the atoms relaxed from where r²SCAN left them after a search in PBEsol, and corrected for its size, with r²SCAN's changes of energy in a larger supercell of 130 atoms", "program": "Our DFT code, after the semilocal runs in VASP 6.6.1, with our own scripts for the search, the relaxations and the size correction", "known_error": "As it's run here, 20 levels of single donors were 0.15 eV from measured ones on average, or 50% of their mean depth, and mostly too deep. The tests of the method as it's run here weren't blind: the calculation, and our rules for which values count, were refined after results on those cases had been seen, though nothing was fitted to them. With an earlier build of VASP, no larger supercell and the atoms held, a blind test missed our pass mark on 17 donors, whose depths were 0.19 eV from measured ones on average (79% of the mean depth)."}, "values": {"host_band_gap_eV": 4.27, "stable_charges": [1, 0], "transition_levels": [{"charges": "+1/0", "above_valence_band_eV": 4.01, "below_conduction_band_eV": 0.26}]}}}, "formation_energy_from_the_elements_in_mid_gap": {"about": "The guest comes from its element at 0 K, and any atom that it replaces returns to its own, so no compound limits their chemical potentials. The Fermi level is in the middle of HSE06's gap, and each method has its own lowest charge there. The elements have r²SCAN's structures and magnetic orders in each method, but for weak moments and moves worth under 0.05 eV, and any change that r²SCAN found in a larger supercell is added in each. Unless it's noted otherwise, the r²SCAN and rev-vdW-DF2 values are VASP's, shifted by our DFT code's difference from it on single points in r²SCAN. The HSE06 value comes from the same code and supercells as its levels, with no dispersion forces. The rev-vdW-DF2 value comes from single points in VASP on r²SCAN's structures and spins, at each charge within 0.5 eV of the lowest in r²SCAN. HSE06's and rev-vdW-DF2's formation energies haven't been checked against measurements. HSE06's value rests on elemental Ti, and a hybrid is poorly suited to a metal with partly filled d bands.", "r²SCAN": {"program": "VASP, shifted towards our DFT code", "charge": 1, "energy_eV": 4.86}, "HSE06": {"program": "our DFT code", "charge": 1, "energy_eV": 4.86, "by_charge_with_fermi_level_at_valence_band_top_eV": {"+1": 3.2}}, "rev-vdW-DF2": {"program": "VASP, shifted towards our DFT code", "charge": 1, "energy_eV": 5.09}, "agreement": {"on_the_sign": "they agree", "spread_eV": 0.23, "spread_as_percent_of_the_mean_size": 5}}, "explaining_quantities": {"about": "These are for the first supercell, and the charges that came out stable, except those whose energy is only an estimate. Each functional relaxes from the last one's structure, and stops once it's predicted to gain under 8 meV more (16 in r²SCAN, after its first step), so distances may be a few hundredths of an Å off its own minimum, or still the last one's. One k-point can split bonds that should be equal, by as much as 6% for a soft centre in a narrow gap, and so a splitting of that size doesn't show a real distortion. A guest's move off its site may be false too. Orbitals are Kohn–Sham ones at the supercell's one k-point, which misses the band edges, and count from that functional's own valence-band top with no correction for the cell's charge, so they aren't transition levels. The nearest atoms needn't all be bonded.", "host_band_edges_on_r²SCAN's_structure_with_the_mean_potentials_aligned": {"r²SCAN": {"valence_band_top_eV": 0.0, "conduction_band_bottom_eV": 2.24}, "HSE06": {"valence_band_top_eV": -0.7, "conduction_band_bottom_eV": 2.63}}, "r²SCAN": {"moments_and_shares": "within VASP's atomic spheres", "nearest_atoms_of_the_replaced_atom_Å": {"O": [1.95, 1.95, 1.95, 1.95, 1.95, 1.95]}, "by_charge": {"+1": {"nearest_atoms_Å": {"O": [1.95, 1.95, 1.95, 1.95, 1.96, 1.96]}, "guest_off_its_site_Å": 0.0, "largest_move_of_a_host_atom_Å": 0.04, "the_cell's_moment_μB": 0, "highest_filled_orbital": {"eV": -0.18, "percent_on_the_guest": 0}, "lowest_empty_orbital": {"eV": 2.69, "percent_on_the_guest": 0}}}}, "HSE06": {"moments_and_shares": "Hirshfeld's and Voronoi's, in our DFT code", "nearest_atoms_of_the_replaced_atom_Å": {"O": [1.95, 1.95, 1.95, 1.95, 1.95, 1.95]}, "by_charge": {"+1": {"nearest_atoms_Å": {"O": [1.95, 1.95, 1.96, 1.96, 1.96, 1.96]}, "guest_off_its_site_Å": 0.0, "largest_move_of_a_host_atom_Å": 0.05, "the_cell's_moment_μB": 0, "highest_filled_orbital": {"eV": -0.18, "percent_on_the_guest": 0}, "lowest_empty_orbital": {"eV": 3.85, "percent_on_the_guest": 0}}}}, "DD-RSH-CAM": {"moments_and_shares": "Hirshfeld's and Voronoi's, in our DFT code", "nearest_atoms_of_the_replaced_atom_Å": {"O": [1.95, 1.95, 1.95, 1.95, 1.95, 1.95]}, "by_charge": {"+1": {"nearest_atoms_Å": {"O": [1.95, 1.95, 1.95, 1.95, 1.95, 1.95]}, "guest_off_its_site_Å": 0.0, "largest_move_of_a_host_atom_Å": 0.05, "the_cell's_moment_μB": 0, "highest_filled_orbital": {"eV": -0.18, "percent_on_the_guest": 0}, "lowest_empty_orbital": {"eV": 4.8, "percent_on_the_guest": 0}}, "0": {"nearest_atoms_Å": {"O": [1.94, 1.95, 1.95, 1.95, 1.95, 1.96]}, "guest_off_its_site_Å": 0.01, "largest_move_of_a_host_atom_Å": 0.12, "the_cell's_moment_μB": 1, "moment_on_the_guest_μB": 0.0, "highest_filled_orbital": {"eV": 2.34, "percent_on_the_guest": 0}, "lowest_empty_orbital": {"eV": 4.95, "percent_on_the_guest": 0}}}}}, "structure": {"host": {"relaxed_in": "r²SCAN", "relaxed_by": "our DFT code", "cell": {"a": 3.907}, "sites": [["Sr", "1a", 0, 0, 0], ["Ti", "1b", 0.5, 0.5, 0.5], ["O", "3c", 0, 0.5, 0.5]], "starting_structure": "a measured one from the Crystallography Open Database"}, "defect_in_r²SCAN": {"supercell_vectors_Å": [[3.907, 7.813, 3.907], [3.907, 3.907, -7.813], [-3.907, 7.813, -3.907]], "the_16_nearest_atoms_from_the_guest_by_charge_Å": {"+1": [["O", -1.95, 0.0, -0.01], ["O", 0.01, 0.0, -1.95], ["O", 0.0, -1.95, 0.0], ["O", 0.0, 0.0, 1.95], ["O", 1.96, 0.01, 0.01], ["O", 0.0, 1.96, 0.01], ["Sr", -1.97, -1.97, -1.98], ["Sr", -1.98, 1.97, -1.98], ["Sr", 1.98, -1.97, 1.98], ["Sr", 1.98, 1.97, 1.98], ["Sr", -1.98, -1.97, 1.98], ["Sr", 1.98, -1.97, -1.98], ["Sr", -1.98, 1.97, 1.98], ["Sr", 1.98, 1.98, -1.98], ["Ti", 0.01, -3.94, 0.01], ["Ti", -0.01, 3.94, -0.01]]}}}, "notes": {"on all the methods": ["The perfect crystal gains by a distortion that a defect or a carrier set off in another calculation, so it is probably unstable at 0 K. These numbers count from the undistorted form, and a state whose cell has taken up that distortion comes out too low.", "Charges from +1 to −1 were calculated, in a supercell of 60 atoms whose images lie 9.6 Å apart. There, at one mean-value k-point, away from Γ, VASP relaxed 22 defect structures with PBEsol, and then, with r²SCAN, the best at each charge that the defect held. A relaxation stops, often at its first step in the second functional, once it is predicted to gain under 4 meV more in the first or 8 meV in the second (16 after its first step), and that gain is counted. One that runs out of steps may have up to 50 meV left. The size correction (after Kumagai and Oba) uses a static permittivity taken as over 200. In our DFT code's perturbation theory with r²SCAN a polar vibration is imaginary, at 91i cm⁻¹, so the crystal has no static permittivity of its own, and that vibration is taken as real and very soft. Of the structures in PBEsol, 12 began from random distortions, at a charge of +1. Where PBEsol left other forms near the best there, the lowest few were relaxed in r²SCAN too. That stage found no clearly lower state that is counted. Since the first supercell's size can decide between close structures, one more of them, at a charge of +1, was relaxed in r²SCAN in a larger one too. No clearly lower state came of that.", "Only the nearest neighbours are listed, so longer bonds may be left out.", "Every value leaves out spin–orbit coupling, which in r²SCAN narrows the host's gap by 0.02 eV (1%).", "The host was relaxed with its symmetry kept. On a coarser k-mesh that both codes took, VASP's gap with the supercell's PAW files differs from our DFT code's in HSE06 by −0.077 eV (−2.3%), and in DD-RSH-CAM by −0.089 eV (−2.1%). The conduction-band bottom is set by our DFT code's gap, so depths below it from VASP's cells would change by as much against VASP's own.", "DD-RSH-CAM's share of exact exchange comes from the electronic permittivity in r²SCAN, and wasn't made self-consistent. Fitted to the screening in the random-phase approximation on r²SCAN's bands, its inverse range is 1.43 Å⁻¹.", "The search can still miss a lower structure. In 91 settled defects of a random sample, twelve further random starting structures at each charge that they held lowered the least energy at some Fermi level by over 0.1 eV in 11, in r²SCAN's first supercell. The median of those falls was 0.4 eV (17% of the gap), and the largest 1.9 eV. Counting unstable charges too, 27 of 424 states fell by over 0.1 eV. This record's values include no such further random structures.", "To scale any error here, 0.1 eV is 3% of this crystal's gap in HSE06. The tests and other runs of ours that the methods' notes cite mostly used earlier builds of the programs."], "on r²SCAN": ["Aligned by the mean electrostatic potential, HSE06's valence-band top lies 0.70 eV below r²SCAN's, and its conduction-band bottom 0.39 eV above r²SCAN's, whose gap is 2.24 eV with the supercell's settings. Unless it is said below, a deep level stays put while those edges move, so its depth changes by that edge's shift.", "With r²SCAN, VASP also relaxed the states that are stable or nearly so in a larger supercell, of 130 atoms whose images lie 12.4 Å apart, and corrected them likewise. That changed their energies by 0.00 eV at +1. The results include those changes, while the structures are the first cell's. Any other charge takes the change of the nearest one that was repeated. Counting from the valence-band top, the first cell alone gave (+1/0) shallow, under 0.01 eV from the conduction-band bottom by a hydrogen-like model.", "The level (+1/0) is shallow: no deeper state of its electron was found by a search that began in PBEsol, and a hydrogen-like model with a calculated band mass of 0.89 free-electron masses binds it by under 0.01 eV.", "At a charge of +1, it has 6 O at 1.95 Å, where Ti had 6 O at 1.95 Å.", "With the Fermi level at the valence-band top, the formation energy is 5.20 eV at a charge of −1. By these runs that charge is never stable, and in a larger cell the defect may not keep it.", "O₂ is taken as no richer than at 1000 K and 1 bar, and all else is at 0 K. With the Fermi level less than 2.48 eV above the valence-band top its energy is below zero, so it would form until it had pushed the Fermi level back.", "In such a compound of Ti, HSE06's gap may be too wide as well as too narrow, and the levels' depths err with it. The edges' error also passes into the formation energies of charged states, and of those with a shallow or localised carrier.", "The chemical potentials rest on energies at 0 K in r²SCAN, by our DFT code, of the elements, the host and any competing phases, each relaxed within its symmetry and searched for lower magnetic states in small cells. Those phases were picked from lists of known and predicted crystals by earlier calculations and learned potentials' estimates, so one may have been missed. Unmeasured cells that seem to be only the host with a little of the guest weren't counted.", "The formation energy depends only on the difference between the two chemical potentials, and other pairs may give the same.", "The potentials depend on a compound of which our lists have no measured structure. If it isn't really so stable, the defect would usually cost less."], "on HSE06": ["Our DFT code then relaxed the perfect cell and four of the defect's structures in HSE06, on the same lattice. The perfect cell's atoms hardly moved. The valence-band top is the perfect cell's highest level, moved by HSE06's step from its k-point to the true top, and the gap of 3.3 eV is HSE06's by our DFT code.", "At each structure's end our DFT code searched for a lower electronic state, with the net spin free. The atoms were held in that search, so it can miss a state that is lower only once they have moved. For the states that count it found none more than 0.03 eV lower.", "At a charge of 0 the defect was also relaxed from the structure and spin that it has in DD-RSH-CAM, which gave no clearly lower state that it holds tightly.", "With r²SCAN, VASP also relaxed the states that are stable or nearly so in a larger supercell, of 130 atoms whose images lie 12.4 Å apart, and corrected them likewise. That changed their energies by 0.00 eV at +1. HSE06 wasn't run in that cell, and its energies at those charges are given the same changes. Any other charge takes the change of the nearest one that was repeated.", "As the Fermi level rises through the gap, the defect's charge goes from +1 to 0. (+1/0) is shallow: no deeper state of its electron was found, and a hydrogen-like model with a calculated band mass of 0.89 free-electron masses binds it by under 0.01 eV. No negative state was found to be stable in the gap.", "Counting from the valence-band top, the study from r²SCAN's energies, in the same gap, has (+1/0) shallow, under 0.01 eV from the conduction-band bottom by a hydrogen-like model.", "At a charge of +1, it has 6 O at 1.96 Å, where Ti had 6 O at 1.95 Å.", "In HSE06 some of the charge is in a band at a charge of 0, so that state is left out.", "The defect's own relaxation in HSE06 gained 0.01 eV at +1 and 0.18 eV at −1.", "These further numbers aren't settled. A state at a charge of 0 isn't counted, since some of the charge is in a band. If it is counted, then by HSE06's own states, at +1, 0 and −1, (+1/0) lies 0.31 eV inside the conduction band. The energy of so spread an electron depends on the cell. At its one k-point, the perfect crystal's lowest empty level lies 0.43 eV above the conduction-band bottom, and the electron gains up to 0.18 eV by exchange with itself.", "A shallow level's depth isn't the hybrid's own, since the model takes the mass and permittivity that the study in r²SCAN used. In such a compound of Ti, HSE06's gap may be too wide as well as too narrow, and the levels' depths err with it."], "on DD-RSH-CAM": ["Our DFT code then relaxed the perfect cell and three of the defect's structures in DD-RSH-CAM, on the same lattice. The perfect cell's atoms hardly moved. The valence-band top is the perfect cell's highest level, moved by DD-RSH-CAM's step from its k-point to the true top, and the gap of 4.3 eV is DD-RSH-CAM's by our DFT code. DD-RSH-CAM's share of exact exchange falls from 100% at short range to 18% at long range, which is the inverse of the crystal's electronic permittivity, and is half way between at 0.3 Å. Where a band edge is made of d levels whose shell isn't full, DD-RSH-CAM's gap can be far too wide: by 1 to 3 eV in the monoxides from MnO to NiO (Liu et al., 2020, J. Phys.: Condens. Matter 32, 015502). In our tests it is 0.7 eV too wide in TiO₂, whose shell is empty, and in LiCoO₂, whose cobalt has no moment, it is 6.5 eV where HSE06 gives 4.2.", "At each structure's end our DFT code searched for a lower electronic state, with the net spin free. The atoms were held in that search, so it can miss a state that is lower only once they have moved. For the states that count it found none more than 0.03 eV lower.", "With r²SCAN, VASP also relaxed the states that are stable or nearly so in a larger supercell, of 130 atoms whose images lie 12.4 Å apart, and corrected them likewise. That changed their energies by 0.00 eV at +1. DD-RSH-CAM wasn't run in that cell, and its energies at those charges are given the same changes. Any other charge takes the change of the nearest one that was repeated.", "No negative state was found to be stable in the gap.", "Counting from the valence-band top, the study from r²SCAN's energies, in HSE06's gap of 3.3 eV, has (+1/0) shallow, under 0.01 eV from the conduction-band bottom by a hydrogen-like model.", "At a charge of +1, it has 6 O at 1.95 Å, where Ti had 6 O at 1.95 Å. At a charge of 0, with one unpaired electron and 79% of the atoms' spin on one Ti, it has 6 O at 1.95 Å, where Ti had 6 O at 1.95 Å.", "At a charge of −1 it can rearrange, but the best such structure that was found misses being stable by 0.69 eV where it comes nearest: it has 6 O at 2.04 to 2.27 Å, where Ti had 6 O at 1.95 Å.", "The defect's own relaxation in DD-RSH-CAM gained 0.01 eV at +1, 0.50 eV at 0 and 0.29 eV at −1.", "Of that relaxation, 0.29 eV is the correction for the cell's size, mostly for the ions' polarisation beyond it. The motion and its forces are only those within the cell. By the forces that set off that motion, the phonons' mean energy is 96 meV, and so the Huang–Rhys factor is 10. That makes the band 0.73 eV wide at half its height in the cold, and 0.74 eV at 300 K. The two states' parabolas cross 2.3 eV up, which is the classical barrier to capture without light. Any error in DD-RSH-CAM's gap passes into these energies. Stiff modes rule the phonons' mean energy, so the Huang–Rhys factor is a lower bound. This hybrid's light, as it's calculated here, wasn't checked against measurement."]}, "run_times": ["HSE06 single point, with a search for lower states, in our DFT code (60 atoms): 207 s on 8 vCPUs (AMD EPYC).", "HSE06 relaxation, with a search for lower states, in our DFT code, 5 runs (60 atoms): 83 to 1,231 s each on 8 vCPUs (AMD EPYC, Intel Xeon).", "HSE06 band edges of the host in our DFT code (5 atoms): 6 s on 16 vCPUs (AMD EPYC).", "DD-RSH-CAM single point, with a search for lower states, in our DFT code, 2 runs (60 atoms): 190 to 386 s each on 8 vCPUs (AMD EPYC, Intel Xeon).", "DD-RSH-CAM relaxation, with a search for lower states, in our DFT code, 5 runs (60 atoms): 120 to 2,340 s each on 8 vCPUs (AMD EPYC, Intel Xeon).", "DD-RSH-CAM band edges of the host in our DFT code (5 atoms): 7 s on 16 vCPUs (AMD EPYC).", "HSE06 single point of a reference in our DFT code, 2 runs (2 atoms): 36 to 37 s each on 8 vCPUs (AMD EPYC).", "r²SCAN single point, with a search for lower states, in our DFT code, 2 runs (60 atoms): 43 to 100 s each on 8 vCPUs (AMD EPYC, Intel Xeon).", "r²SCAN single point of a reference in our DFT code, 2 runs (2 atoms): 5 to 6 s each on 8 vCPUs (AMD EPYC)."]}